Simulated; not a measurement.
{"material": "amorphous Al₀.₅Hf₀.₅O₁.₅N₀.₁₇ on 4H-SiC", "family": "amorphous insulators on GaN and silicon carbide", "design": {"channel": "4H-SiC", "host": "Al", "guest": "Hf", "share": 0.5, "nitrogen": 0.1}, "what": "one periodic stack of amorphous Al₀.₅Hf₀.₅O₁.₅N₀.₁₇ and 4H-SiC(0001), with two interfaces", "formula": "Al20Hf20C120H24N8O70Si120", "method": "Quenched from the melt with the learned potential PET-MAD, and partly relaxed in r²SCAN with the channel's inner planes held. The barriers use this stack's line-up, HSE06 edges for the channel, and dielectric-dependent PBE0 edges for the vibrating glass. The channel is two mirrored halves, whose backs are capped with hydrogen and face each other across a gap.", "check_against_measurements": {"summary": "Barriers for holes were compared with 18 photoemission values from three groups, mostly of simple oxides on GaN. A change of insulator within one group's values was 0.63 eV off, against 1.03 eV for predicting no change, but among the metal oxides alone it was hardly better than predicting no change. Barriers for electrons failed the same check (1.6 eV off, no better than no change), and oxynitrides, the interface's own dipole and the other properties are unchecked.", "properties": {"barrier for holes": {"bar": "missed, with an error in a change of 0.63 eV, where 0.5 was allowed and predicting no change gives 1.03", "least_change_taken_as_resolved": "0.65 eV"}}, "failed": {"barrier for electrons": "an error in a change of 1.63 eV, against a bar of 0.50 and 1.60 for predicting no change"}}, "known_limit": "Against 12 measured cases on GaN and SiC, ten of this method's conduction edges were within about 0.8 eV, as often high as low. MgO's was about 3 eV too low, and that of an oxide of Al and Ti 1.5 eV too high. So a change in the barrier for electrons between insulators was no better than predicting none.", "caveats": ["By our own rule, a cell is partly crystallised if its cations' strongest Bragg peak is over half a perfect crystal's. Glassy ones have 0.15 to 0.4 of it, and some lie between.", "The hybrid's gaps of these glasses can miss those of real films by about 2 eV either way. Silica's is 9.9 eV against a measured 8.9 (Afanas'ev and Stesmans, 2000), and MgO's barriers on GaN are 2.3 eV for holes and 0.1 for electrons, against a measured 1.2 and 2.8 (Supardan and colleagues, 2019)."], "against_photoemission": "This very pair wasn't compared. In the check's Al₂Hf₂O₇ on 4H-SiC, the insulator's conduction edge over the channel's valence edge is 0.24 eV below one group's measured value, and the barrier for holes is 1.01 eV above one group's measured value. Nitrogen moves the valence edge, and this design may miss by another amount.", "quench_ps": 13.8, "partly_crystallised": false, "strongest_bragg_peak_of_the_cations": 0.27, "barriers_ev": {"electrons": 1.11, "holes": 1.502}, "r2scan_gap_at_one_k_point_ev": 2.78, "largest_force_left_ev_angstrom": 0.067, "structure_from_learned_potential": {"lattice_angstrom": [[9.228, 5.328, 0.0], [-9.228, 5.328, 0.0], [0.0, 0.0, 43.682]], "sites_fractional": [["Si", 0.9984, 0.4952, 0.6291], ["Si", 0.1616, 0.8341, 0.6289], ["Si", 0.9961, 0.9988, 0.6285], ["Si", 0.1668, 0.3332, 0.6271], ["Si", 0.3271, 0.6616, 0.6294], ["Si", 0.3313, 0.1676, 0.6271], ["Si", 0.4993, 0.4992, 0.6266], ["Si", 0.6623, 0.8298, 0.6265], ["Si", 0.4956, 0.9997, 0.6266], ["Si", 0.666, 0.3312, 0.6281], ["Si", 0.8308, 0.6647, 0.6273], ["Si", 0.8319, 0.1626, 0.6264], ["C", 0.1626, 0.6659, 0.6149], ["C", 0.3293, 0.9997, 0.6135], ["C", 0.1638, 0.1651, 0.6136], ["C", 0.332, 0.4991, 0.613], ["C", 0.494, 0.8304, 0.6137], ["C", 0.4992, 0.3317, 0.6129], ["C", 0.6646, 0.6649, 0.6126], ["C", 0.8311, 0.997, 0.613], ["C", 0.6657, 0.1644, 0.6129], ["C", 0.8335, 0.4979, 0.6137], ["C", 0.9968, 0.8335, 0.6136], ["C", 0.9993, 0.3308, 0.6131], ["Si", 0.1656, 0.6665, 0.5707], ["Si", 0.3324, 0.9999, 0.5699], ["Si", 0.1661, 0.1664, 0.5699], ["Si", 0.3331, 0.5001, 0.5698], ["Si", 0.4983, 0.8324, 0.5701], ["Si", 0.5, 0.333, 0.5697], ["Si", 0.6662, 0.6662, 0.5696], ["Si", 0.8332, 0.9995, 0.5696], ["Si", 0.6666, 0.1665, 0.5697], ["Si", 0.8337, 0.4996, 0.5702], ["Si", 0.9995, 0.8335, 0.5701], ["Si", 1.0, 0.3332, 0.5697], ["C", 0.1667, 0.5, 0.5554], ["C", 0.3333, 0.8333, 0.5554], ["C", 0.1667, 1.0, 0.5554], ["C", 0.3333, 0.3333, 0.5554], ["C", 0.5, 0.6667, 0.5554], ["C", 0.5, 0.1667, 0.5554], ["C", 0.6667, 0.5, 0.5554], ["C", 0.8333, 0.8333, 0.5554], ["C", 0.6667, 1.0, 0.5554], ["C", 0.8333, 0.3333, 0.5554], ["C", 0.0, 0.6667, 0.5554], ["C", 0.0, 0.1667, 0.5554], ["Si", 0.1667, 0.5, 0.5121], ["Si", 0.3333, 0.8333, 0.5121], ["Si", 0.1667, 1.0, 0.5121], ["Si", 0.3333, 0.3333, 0.5121], ["Si", 0.5, 0.6667, 0.5121], ["Si", 0.5, 0.1667, 0.5121], ["Si", 0.6667, 0.5, 0.5121], ["Si", 0.8333, 0.8333, 0.5121], ["Si", 0.6667, 1.0, 0.5121], ["Si", 0.8333, 0.3333, 0.5121], ["Si", 0.0, 0.6667, 0.5121], ["Si", 0.0, 0.1667, 0.5121], ["C", 0.1667, 0.6667, 0.4976], ["C", 0.3333, 0.0, 0.4976], ["C", 0.1667, 0.1667, 0.4976], ["C", 0.3333, 0.5, 0.4976], ["C", 0.5, 0.8333, 0.4976], ["C", 0.5, 0.3333, 0.4976], ["C", 0.6667, 0.6667, 0.4976], ["C", 0.8333, 0.0, 0.4976], ["C", 0.6667, 0.1667, 0.4976], ["C", 0.8333, 0.5, 0.4976], ["C", 0.0, 0.8333, 0.4976], ["C", 0.0, 0.3333, 0.4976], ["Si", 0.1667, 0.6667, 0.4544], ["Si", 0.3333, 0.0, 0.4544], ["Si", 0.1667, 0.1667, 0.4544], ["Si", 0.3333, 0.5, 0.4544], ["Si", 0.5, 0.8333, 0.4544], ["Si", 0.5, 0.3333, 0.4544], ["Si", 0.6667, 0.6667, 0.4544], ["Si", 0.8333, 0.0, 0.4544], ["Si", 0.6667, 0.1667, 0.4544], ["Si", 0.8333, 0.5, 0.4544], ["Si", 0.0, 0.8333, 0.4544], ["Si", 0.0, 0.3333, 0.4544], ["C", 1.0, 0.5, 0.4402], ["C", 0.1667, 0.8333, 0.4402], ["C", 0.0, 0.0, 0.4402], ["C", 0.1667, 0.3333, 0.4402], ["C", 0.3333, 0.6667, 0.4402], ["C", 0.3333, 0.1667, 0.4402], ["C", 0.5, 0.5, 0.4402], ["C", 0.6667, 0.8333, 0.4402], ["C", 0.5, 1.0, 0.4402], ["C", 0.6667, 0.3333, 0.4402], ["C", 0.8333, 0.6667, 0.4402], ["C", 0.8333, 0.1667, 0.4402], ["Si", 1.0, 0.5, 0.3968], ["Si", 0.1667, 0.8333, 0.3968], ["Si", 0.0, 0.0, 0.3968], ["Si", 0.1667, 0.3333, 0.3968], ["Si", 0.3333, 0.6667, 0.3968], ["Si", 0.3333, 0.1667, 0.3968], ["Si", 0.5, 0.5, 0.3968], ["Si", 0.6667, 0.8333, 0.3968], ["Si", 0.5, 1.0, 0.3968], ["Si", 0.6667, 0.3333, 0.3968], ["Si", 0.8333, 0.6667, 0.3968], ["Si", 0.8333, 0.1667, 0.3968], ["C", 0.1667, 0.6667, 0.3824], ["C", 0.3333, 0.0, 0.3824], ["C", 0.1667, 0.1667, 0.3824], ["C", 0.3333, 0.5, 0.3824], ["C", 0.5, 0.8333, 0.3824], ["C", 0.5, 0.3333, 0.3824], ["C", 0.6667, 0.6667, 0.3824], ["C", 0.8333, 0.0, 0.3824], ["C", 0.6667, 0.1667, 0.3824], ["C", 0.8333, 0.5, 0.3824], ["C", 0.0, 0.8333, 0.3824], ["C", 0.0, 0.3333, 0.3824], ["H", 0.1667, 0.6667, 0.3579], ["H", 0.3333, 0.0, 0.3579], ["H", 0.1667, 0.1667, 0.3579], ["H", 0.3333, 0.5, 0.3579], ["H", 0.5, 0.8333, 0.3579], ["H", 0.5, 0.3333, 0.3579], ["H", 0.6667, 0.6667, 0.3579], ["H", 0.8333, 0.0, 0.3579], ["H", 0.6667, 0.1667, 0.3579], ["H", 0.8333, 0.5, 0.3579], ["H", 0.0, 0.8333, 0.3579], ["H", 0.0, 0.3333, 0.3579], ["Si", 0.0015, 0.5028, 0.0002], ["Si", 0.1679, 0.8373, 0.0008], ["Si", 0.0006, 0.0014, 0.9993], ["Si", 0.1689, 0.333, 0.0001], ["Si", 0.3378, 0.6695, 0.002], ["Si", 0.339, 0.1724, 0.0007], ["Si", 0.5036, 0.5032, 0.9998], ["Si", 0.6663, 0.8368, 0.0001], ["Si", 0.5066, 0.008, 0.9983], ["Si", 0.673, 0.3391, 0.0], ["Si", 0.8328, 0.672, 0.9985], ["Si", 0.8328, 0.1717, 0.9981], ["C", 0.1688, 0.6682, 0.0145], ["C", 0.3377, 0.0037, 0.0135], ["C", 0.1681, 0.1664, 0.0143], ["C", 0.3354, 0.5014, 0.0146], ["C", 0.5023, 0.8393, 0.0141], ["C", 0.5048, 0.338, 0.0149], ["C", 0.6684, 0.6715, 0.0144], ["C", 0.8339, 0.0047, 0.013], ["C", 0.6694, 0.1704, 0.0145], ["C", 0.8378, 0.5073, 0.0139], ["C", 0.9997, 0.8353, 0.014], ["C", 0.0008, 0.335, 0.0132], ["Si", 0.1665, 0.6664, 0.0579], ["Si", 0.3347, 0.0009, 0.0573], ["Si", 0.1668, 0.1663, 0.0576], ["Si", 0.3337, 0.4999, 0.0578], ["Si", 0.5007, 0.8349, 0.0577], ["Si", 0.501, 0.3343, 0.0577], ["Si", 0.6672, 0.6674, 0.0576], ["Si", 0.8333, 0.001, 0.0571], ["Si", 0.6669, 0.167, 0.0575], ["Si", 0.834, 0.5017, 0.0574], ["Si", 0.9994, 0.8333, 0.0574], ["Si", 0.9996, 0.3332, 0.0572], ["C", 0.1667, 0.5, 0.0719], ["C", 0.3333, 0.8333, 0.0719], ["C", 0.1667, 1.0, 0.0719], ["C", 0.3333, 0.3333, 0.0719], ["C", 0.5, 0.6667, 0.0719], ["C", 0.5, 0.1667, 0.0719], ["C", 0.6667, 0.5, 0.0719], ["C", 0.8333, 0.8333, 0.0719], ["C", 0.6667, 1.0, 0.0719], ["C", 0.8333, 0.3333, 0.0719], ["C", 0.0, 0.6667, 0.0719], ["C", 0.0, 0.1667, 0.0719], ["Si", 0.1667, 0.5, 0.1153], ["Si", 0.3333, 0.8333, 0.1153], ["Si", 0.1667, 1.0, 0.1153], ["Si", 0.3333, 0.3333, 0.1153], ["Si", 0.5, 0.6667, 0.1153], ["Si", 0.5, 0.1667, 0.1153], ["Si", 0.6667, 0.5, 0.1153], ["Si", 0.8333, 0.8333, 0.1153], ["Si", 0.6667, 1.0, 0.1153], ["Si", 0.8333, 0.3333, 0.1153], ["Si", 0.0, 0.6667, 0.1153], ["Si", 0.0, 0.1667, 0.1153], ["C", 0.1667, 0.6667, 0.1297], ["C", 0.3333, 0.0, 0.1297], ["C", 0.1667, 0.1667, 0.1297], ["C", 0.3333, 0.5, 0.1297], ["C", 0.5, 0.8333, 0.1297], ["C", 0.5, 0.3333, 0.1297], ["C", 0.6667, 0.6667, 0.1297], ["C", 0.8333, 0.0, 0.1297], ["C", 0.6667, 0.1667, 0.1297], ["C", 0.8333, 0.5, 0.1297], ["C", 0.0, 0.8333, 0.1297], ["C", 0.0, 0.3333, 0.1297], ["Si", 0.1667, 0.6667, 0.1729], ["Si", 0.3333, 0.0, 0.1729], ["Si", 0.1667, 0.1667, 0.1729], ["Si", 0.3333, 0.5, 0.1729], ["Si", 0.5, 0.8333, 0.1729], ["Si", 0.5, 0.3333, 0.1729], ["Si", 0.6667, 0.6667, 0.1729], ["Si", 0.8333, 0.0, 0.1729], ["Si", 0.6667, 0.1667, 0.1729], ["Si", 0.8333, 0.5, 0.1729], ["Si", 0.0, 0.8333, 0.1729], ["Si", 0.0, 0.3333, 0.1729], ["C", 1.0, 0.5, 0.1872], ["C", 0.1667, 0.8333, 0.1872], ["C", 0.0, 0.0, 0.1872], ["C", 0.1667, 0.3333, 0.1872], ["C", 0.3333, 0.6667, 0.1872], ["C", 0.3333, 0.1667, 0.1872], ["C", 0.5, 0.5, 0.1872], ["C", 0.6667, 0.8333, 0.1872], ["C", 0.5, 1.0, 0.1872], ["C", 0.6667, 0.3333, 0.1872], ["C", 0.8333, 0.6667, 0.1872], ["C", 0.8333, 0.1667, 0.1872], ["Si", 1.0, 0.5, 0.2306], ["Si", 0.1667, 0.8333, 0.2306], ["Si", 0.0, 0.0, 0.2306], ["Si", 0.1667, 0.3333, 0.2306], ["Si", 0.3333, 0.6667, 0.2306], ["Si", 0.3333, 0.1667, 0.2306], ["Si", 0.5, 0.5, 0.2306], ["Si", 0.6667, 0.8333, 0.2306], ["Si", 0.5, 1.0, 0.2306], ["Si", 0.6667, 0.3333, 0.2306], ["Si", 0.8333, 0.6667, 0.2306], ["Si", 0.8333, 0.1667, 0.2306], ["C", 0.1667, 0.6667, 0.245], ["C", 0.3333, 0.0, 0.245], ["C", 0.1667, 0.1667, 0.245], ["C", 0.3333, 0.5, 0.245], ["C", 0.5, 0.8333, 0.245], ["C", 0.5, 0.3333, 0.245], ["C", 0.6667, 0.6667, 0.245], ["C", 0.8333, 0.0, 0.245], ["C", 0.6667, 0.1667, 0.245], ["C", 0.8333, 0.5, 0.245], ["C", 0.0, 0.8333, 0.245], ["C", 0.0, 0.3333, 0.245], ["H", 0.1667, 0.6667, 0.2695], ["H", 0.3333, 0.0, 0.2695], ["H", 0.1667, 0.1667, 0.2695], ["H", 0.3333, 0.5, 0.2695], ["H", 0.5, 0.8333, 0.2695], ["H", 0.5, 0.3333, 0.2695], ["H", 0.6667, 0.6667, 0.2695], ["H", 0.8333, 0.0, 0.2695], ["H", 0.6667, 0.1667, 0.2695], ["H", 0.8333, 0.5, 0.2695], ["H", 0.0, 0.8333, 0.2695], ["H", 0.0, 0.3333, 0.2695], ["O", 0.1776, 0.3384, 0.6659], ["N", 0.6687, 0.3261, 0.6672], ["O", 0.3016, 0.4394, 0.7157], ["Al", 0.0114, 0.2434, 0.8123], ["O", 0.1474, 0.0392, 0.8491], ["Hf", 0.9664, 0.5651, 0.8234], ["O", 0.964, 0.1754, 0.7722], ["O", 0.3188, 0.937, 0.8636], ["Al", 0.2765, 0.0805, 0.8795], ["O", 0.7966, 0.9888, 0.7182], ["O", 0.4319, 0.2314, 0.8605], ["O", 0.989, 0.3607, 0.9075], ["Al", 0.8506, 0.3475, 0.9367], ["O", 0.8224, 0.1824, 0.96], ["Al", 0.5046, 0.1785, 0.6907], ["O", 0.012, 0.51, 0.961], ["Al", 0.6745, 0.0457, 0.9294], ["O", 0.1866, 0.1745, 0.9021], ["Hf", 0.6432, 0.6052, 0.8249], ["O", 0.8135, 0.3118, 0.7758], ["Hf", 0.7815, 0.8272, 0.752], ["O", 0.1409, 0.8046, 0.813], ["O", 0.536, 0.9035, 0.9034], ["O", 0.3088, 0.64, 0.6664], ["O", 0.1536, 0.8533, 0.666], ["O", 0.3396, 0.6754, 0.9635], ["O", 0.16, 0.3686, 0.8612], ["Al", 0.612, 0.908, 0.8147], ["O", 0.7866, 0.3785, 0.8426], ["O", 0.4974, 0.4886, 0.6644], ["O", 0.9108, 0.8295, 0.8921], ["O", 0.4912, 0.3369, 0.7096], ["O", 0.8118, 0.6714, 0.9601], ["O", 0.385, 0.6656, 0.8659], ["Hf", 0.4597, 0.5337, 0.751], ["Al", 0.3146, 0.718, 0.7452], ["Al", 0.5077, 0.1821, 0.9401], ["O", 0.2692, 0.8493, 0.7576], ["N", 0.5089, 0.5091, 0.9606], ["O", 0.6253, 0.7167, 0.9109], ["Al", 0.3755, 0.045, 0.7561], ["O", 0.4737, 0.8061, 0.7235], ["Hf", 0.291, 0.5821, 0.8194], ["O", 0.6456, 0.6565, 0.7796], ["O", 0.6344, 0.0752, 0.8272], ["O", 0.5629, 0.1098, 0.7636], ["Al", 0.5663, 0.7774, 0.878], ["Hf", 0.7642, 0.1293, 0.75], ["O", 0.3582, 0.1862, 0.9632], ["Al", 0.8197, 0.6474, 0.8797], ["Hf", 0.6843, 0.5152, 0.6942], ["Hf", 0.1664, 0.221, 0.7567], ["O", 0.9743, 0.8393, 0.7298], ["N", 0.8672, 0.6815, 0.8383], ["Al", 0.8243, 0.3146, 0.6878], ["Al", 0.6679, 0.4918, 0.942], ["O", 0.5268, 0.0295, 0.9598], ["N", 0.6693, 0.8051, 0.8412], ["Al", 0.1774, 0.4953, 0.6902], ["Hf", 0.965, 0.4613, 0.7446], ["O", 0.0695, 0.4347, 0.8063], ["Al", 0.4868, 0.6532, 0.941], ["Hf", 0.6355, 0.2292, 0.8039], ["O", 0.6337, 0.5217, 0.8688], ["Hf", 0.1919, 0.5335, 0.8876], ["Hf", 0.3199, 0.3284, 0.9337], ["Hf", 0.6371, 0.3372, 0.878], ["N", 0.9493, 0.2909, 0.7174], ["O", 0.653, 0.6526, 0.7231], ["O", 0.999, 0.013, 0.6668], ["O", 0.1653, 0.822, 0.964], ["O", 0.6938, 0.9365, 0.7759], ["O", 0.1693, 0.2333, 0.8046], ["O", 0.3309, 0.1774, 0.6658], ["O", 0.3694, 0.0518, 0.9131], ["O", 0.6559, 0.832, 0.6636], ["Al", 0.9582, 0.1366, 0.6936], ["O", 0.1281, 0.6064, 0.8511], ["O", 0.1762, 0.3211, 0.9634], ["O", 0.984, 0.9836, 0.9622], ["O", 0.1168, 0.1465, 0.7127], ["O", 0.681, 0.2091, 0.9123], ["O", 0.493, 0.009, 0.6646], ["O", 0.8268, 0.033, 0.9127], ["O", 0.3796, 0.3376, 0.7689], ["O", 0.8238, 0.4642, 0.7163], ["O", 0.5178, 0.3394, 0.9177], ["O", 0.2036, 0.052, 0.7604], ["Hf", 0.1392, 0.9709, 0.6992], ["O", 0.4122, 0.814, 0.8147], ["Al", 0.3478, 0.3449, 0.6867], ["Hf", 0.598, 0.9337, 0.6924], ["N", 0.6863, 0.3461, 0.9612], ["O", 0.2237, 0.7195, 0.9119], ["O", 0.6582, 0.1449, 0.7091], ["O", 0.9994, 0.4662, 0.6669], ["O", 0.3352, 0.5149, 0.9175], ["Hf", 0.9397, 0.9204, 0.8374], ["Al", 0.177, 0.6779, 0.9499], ["Al", 0.3233, 0.9142, 0.8244], ["O", 0.1582, 0.595, 0.723], ["O", 0.7985, 0.513, 0.9084], ["O", 0.9615, 0.6078, 0.7758], ["O", 0.3908, 0.0907, 0.804], ["N", 0.9239, 0.1072, 0.8434], ["N", 0.3367, 0.5991, 0.7724], ["Al", 0.3649, 0.8934, 0.8986], ["O", 0.9279, 0.8851, 0.7898], ["O", 0.8197, 0.6579, 0.6643], ["Hf", 0.0096, 0.1934, 0.8845], ["O", 0.4134, 0.4856, 0.825], ["Hf", 0.0732, 0.8284, 0.7723], ["Hf", 0.8348, 0.8628, 0.9315], ["Hf", 0.361, 0.2696, 0.8188], ["O", 0.5809, 0.3846, 0.8099], ["O", 0.6514, 0.8323, 0.9617], ["O", 0.3528, 0.0504, 0.7146], ["O", 0.8369, 0.1597, 0.6649]]}, "structure_after_r2scan": {"lattice_angstrom": [[9.228, 5.328, 0.0], [-9.228, 5.328, 0.0], [0.0, 0.0, 43.682]], "sites_fractional": [["Si", 0.9986, 0.4941, 0.6291], ["Si", 0.1619, 0.8333, 0.6288], ["Si", 0.9962, 0.9979, 0.6284], ["Si", 0.1671, 0.3325, 0.6269], ["Si", 0.3279, 0.6613, 0.6291], ["Si", 0.3313, 0.1666, 0.627], ["Si", 0.4995, 0.4983, 0.6264], ["Si", 0.6627, 0.8295, 0.6264], ["Si", 0.4958, 0.9987, 0.6265], ["Si", 0.6658, 0.3299, 0.6281], ["Si", 0.8308, 0.6637, 0.6272], ["Si", 0.8322, 0.1619, 0.6263], ["C", 0.1629, 0.6652, 0.6148], ["C", 0.3297, 0.999, 0.6134], ["C", 0.164, 0.1644, 0.6135], ["C", 0.3325, 0.4986, 0.6128], ["C", 0.4945, 0.8299, 0.6136], ["C", 0.4992, 0.3309, 0.6128], ["C", 0.6649, 0.6645, 0.6126], ["C", 0.8314, 0.9965, 0.6129], ["C", 0.6658, 0.1635, 0.6129], ["C", 0.8337, 0.4972, 0.6138], ["C", 0.9968, 0.8324, 0.6136], ["C", 0.9995, 0.3301, 0.6131], ["Si", 0.1656, 0.6664, 0.5707], ["Si", 0.3325, 0.9998, 0.5699], ["Si", 0.1661, 0.1662, 0.5699], ["Si", 0.3332, 0.4999, 0.5698], ["Si", 0.4983, 0.8323, 0.5701], ["Si", 0.5, 0.3327, 0.5698], ["Si", 0.6662, 0.6661, 0.5696], ["Si", 0.8333, 0.9993, 0.5697], ["Si", 0.6667, 0.1663, 0.5698], ["Si", 0.8338, 0.4994, 0.5703], ["Si", 0.9993, 0.8332, 0.5702], ["Si", 0.0, 0.333, 0.5698], ["C", 0.1667, 0.5, 0.5554], ["C", 0.3333, 0.8333, 0.5554], ["C", 0.1667, 1.0, 0.5554], ["C", 0.3333, 0.3333, 0.5554], ["C", 0.5, 0.6667, 0.5554], ["C", 0.5, 0.1667, 0.5554], ["C", 0.6667, 0.5, 0.5554], ["C", 0.8333, 0.8333, 0.5554], ["C", 0.6667, 1.0, 0.5554], ["C", 0.8333, 0.3333, 0.5554], ["C", 0.0, 0.6667, 0.5554], ["C", 0.0, 0.1667, 0.5554], ["Si", 0.1667, 0.5, 0.5121], ["Si", 0.3333, 0.8333, 0.5121], ["Si", 0.1667, 1.0, 0.5121], ["Si", 0.3333, 0.3333, 0.5121], ["Si", 0.5, 0.6667, 0.5121], ["Si", 0.5, 0.1667, 0.5121], ["Si", 0.6667, 0.5, 0.5121], ["Si", 0.8333, 0.8333, 0.5121], ["Si", 0.6667, 1.0, 0.5121], ["Si", 0.8333, 0.3333, 0.5121], ["Si", 0.0, 0.6667, 0.5121], ["Si", 0.0, 0.1667, 0.5121], ["C", 0.1667, 0.6667, 0.4976], ["C", 0.3333, 0.0, 0.4976], ["C", 0.1667, 0.1667, 0.4976], ["C", 0.3333, 0.5, 0.4976], ["C", 0.5, 0.8333, 0.4976], ["C", 0.5, 0.3333, 0.4976], ["C", 0.6667, 0.6667, 0.4976], ["C", 0.8333, 0.0, 0.4976], ["C", 0.6667, 0.1667, 0.4976], ["C", 0.8333, 0.5, 0.4976], ["C", 0.0, 0.8333, 0.4976], ["C", 0.0, 0.3333, 0.4976], ["Si", 0.1667, 0.6667, 0.4544], ["Si", 0.3333, 0.0, 0.4544], ["Si", 0.1667, 0.1667, 0.4544], ["Si", 0.3333, 0.5, 0.4544], ["Si", 0.5, 0.8333, 0.4544], ["Si", 0.5, 0.3333, 0.4544], ["Si", 0.6667, 0.6667, 0.4544], ["Si", 0.8333, 0.0, 0.4544], ["Si", 0.6667, 0.1667, 0.4544], ["Si", 0.8333, 0.5, 0.4544], ["Si", 0.0, 0.8333, 0.4544], ["Si", 0.0, 0.3333, 0.4544], ["C", 1.0, 0.5, 0.4402], ["C", 0.1667, 0.8333, 0.4402], ["C", 0.0, 0.0, 0.4402], ["C", 0.1667, 0.3333, 0.4402], ["C", 0.3333, 0.6667, 0.4402], ["C", 0.3333, 0.1667, 0.4402], ["C", 0.5, 0.5, 0.4402], ["C", 0.6667, 0.8333, 0.4402], ["C", 0.5, 1.0, 0.4402], ["C", 0.6667, 0.3333, 0.4402], ["C", 0.8333, 0.6667, 0.4402], ["C", 0.8333, 0.1667, 0.4402], ["Si", 1.0, 0.5, 0.3968], ["Si", 0.1667, 0.8333, 0.3968], ["Si", 0.0, 0.0, 0.3968], ["Si", 0.1667, 0.3333, 0.3968], ["Si", 0.3333, 0.6667, 0.3968], ["Si", 0.3333, 0.1667, 0.3968], ["Si", 0.5, 0.5, 0.3968], ["Si", 0.6667, 0.8333, 0.3968], ["Si", 0.5, 1.0, 0.3968], ["Si", 0.6667, 0.3333, 0.3968], ["Si", 0.8333, 0.6667, 0.3968], ["Si", 0.8333, 0.1667, 0.3968], ["C", 0.1667, 0.6667, 0.3824], ["C", 0.3333, 0.0, 0.3824], ["C", 0.1667, 0.1667, 0.3824], ["C", 0.3333, 0.5, 0.3824], ["C", 0.5, 0.8333, 0.3824], ["C", 0.5, 0.3333, 0.3824], ["C", 0.6667, 0.6667, 0.3824], ["C", 0.8333, 0.0, 0.3824], ["C", 0.6667, 0.1667, 0.3824], ["C", 0.8333, 0.5, 0.3824], ["C", 0.0, 0.8333, 0.3824], ["C", 0.0, 0.3333, 0.3824], ["H", 0.1667, 0.6667, 0.3579], ["H", 0.3333, 0.0, 0.3579], ["H", 0.1667, 0.1667, 0.3579], ["H", 0.3333, 0.5, 0.3579], ["H", 0.5, 0.8333, 0.3579], ["H", 0.5, 0.3333, 0.3579], ["H", 0.6667, 0.6667, 0.3579], ["H", 0.8333, 0.0, 0.3579], ["H", 0.6667, 0.1667, 0.3579], ["H", 0.8333, 0.5, 0.3579], ["H", 0.0, 0.8333, 0.3579], ["H", 0.0, 0.3333, 0.3579], ["Si", 0.0014, 0.5017, 0.0003], ["Si", 0.168, 0.8366, 0.0005], ["Si", 0.0002, 0.0, 0.9991], ["Si", 0.1687, 0.3319, 0.0], ["Si", 0.3375, 0.6683, 0.0019], ["Si", 0.3386, 0.1708, 0.0007], ["Si", 0.5032, 0.5018, 0.9997], ["Si", 0.6664, 0.8356, 0.0001], ["Si", 0.5061, 0.0063, 0.9986], ["Si", 0.6725, 0.3373, 0.9999], ["Si", 0.8327, 0.6706, 0.9987], ["Si", 0.8327, 0.1701, 0.9984], ["C", 0.1689, 0.6676, 0.0144], ["C", 0.3373, 0.0025, 0.0136], ["C", 0.1679, 0.1653, 0.0142], ["C", 0.335, 0.5005, 0.0145], ["C", 0.5021, 0.8378, 0.014], ["C", 0.5044, 0.3366, 0.0149], ["C", 0.6683, 0.6704, 0.0144], ["C", 0.8339, 0.0035, 0.013], ["C", 0.6692, 0.1691, 0.0146], ["C", 0.8375, 0.5059, 0.0139], ["C", 0.0001, 0.8344, 0.0139], ["C", 0.001, 0.3342, 0.0132], ["Si", 0.1666, 0.6662, 0.0578], ["Si", 0.3345, 0.0007, 0.0573], ["Si", 0.1667, 0.1659, 0.0574], ["Si", 0.3337, 0.4997, 0.0577], ["Si", 0.5007, 0.8347, 0.0576], ["Si", 0.5009, 0.334, 0.0576], ["Si", 0.6671, 0.6672, 0.0575], ["Si", 0.8332, 0.0007, 0.057], ["Si", 0.6668, 0.1668, 0.0575], ["Si", 0.834, 0.5014, 0.0574], ["Si", 0.9994, 0.8331, 0.0573], ["Si", 0.9996, 0.333, 0.0572], ["C", 0.1667, 0.5, 0.0719], ["C", 0.3333, 0.8333, 0.0719], ["C", 0.1667, 1.0, 0.0719], ["C", 0.3333, 0.3333, 0.0719], ["C", 0.5, 0.6667, 0.0719], ["C", 0.5, 0.1667, 0.0719], ["C", 0.6667, 0.5, 0.0719], ["C", 0.8333, 0.8333, 0.0719], ["C", 0.6667, 1.0, 0.0719], ["C", 0.8333, 0.3333, 0.0719], ["C", 0.0, 0.6667, 0.0719], ["C", 0.0, 0.1667, 0.0719], ["Si", 0.1667, 0.5, 0.1153], ["Si", 0.3333, 0.8333, 0.1153], ["Si", 0.1667, 1.0, 0.1153], ["Si", 0.3333, 0.3333, 0.1153], ["Si", 0.5, 0.6667, 0.1153], ["Si", 0.5, 0.1667, 0.1153], ["Si", 0.6667, 0.5, 0.1153], ["Si", 0.8333, 0.8333, 0.1153], ["Si", 0.6667, 1.0, 0.1153], ["Si", 0.8333, 0.3333, 0.1153], ["Si", 0.0, 0.6667, 0.1153], ["Si", 0.0, 0.1667, 0.1153], ["C", 0.1667, 0.6667, 0.1297], ["C", 0.3333, 0.0, 0.1297], ["C", 0.1667, 0.1667, 0.1297], ["C", 0.3333, 0.5, 0.1297], ["C", 0.5, 0.8333, 0.1297], ["C", 0.5, 0.3333, 0.1297], ["C", 0.6667, 0.6667, 0.1297], ["C", 0.8333, 0.0, 0.1297], ["C", 0.6667, 0.1667, 0.1297], ["C", 0.8333, 0.5, 0.1297], ["C", 0.0, 0.8333, 0.1297], ["C", 0.0, 0.3333, 0.1297], ["Si", 0.1667, 0.6667, 0.1729], ["Si", 0.3333, 0.0, 0.1729], ["Si", 0.1667, 0.1667, 0.1729], ["Si", 0.3333, 0.5, 0.1729], ["Si", 0.5, 0.8333, 0.1729], ["Si", 0.5, 0.3333, 0.1729], ["Si", 0.6667, 0.6667, 0.1729], ["Si", 0.8333, 0.0, 0.1729], ["Si", 0.6667, 0.1667, 0.1729], ["Si", 0.8333, 0.5, 0.1729], ["Si", 0.0, 0.8333, 0.1729], ["Si", 0.0, 0.3333, 0.1729], ["C", 1.0, 0.5, 0.1872], ["C", 0.1667, 0.8333, 0.1872], ["C", 0.0, 0.0, 0.1872], ["C", 0.1667, 0.3333, 0.1872], ["C", 0.3333, 0.6667, 0.1872], ["C", 0.3333, 0.1667, 0.1872], ["C", 0.5, 0.5, 0.1872], ["C", 0.6667, 0.8333, 0.1872], ["C", 0.5, 1.0, 0.1872], ["C", 0.6667, 0.3333, 0.1872], ["C", 0.8333, 0.6667, 0.1872], ["C", 0.8333, 0.1667, 0.1872], ["Si", 1.0, 0.5, 0.2306], ["Si", 0.1667, 0.8333, 0.2306], ["Si", 0.0, 0.0, 0.2306], ["Si", 0.1667, 0.3333, 0.2306], ["Si", 0.3333, 0.6667, 0.2306], ["Si", 0.3333, 0.1667, 0.2306], ["Si", 0.5, 0.5, 0.2306], ["Si", 0.6667, 0.8333, 0.2306], ["Si", 0.5, 1.0, 0.2306], ["Si", 0.6667, 0.3333, 0.2306], ["Si", 0.8333, 0.6667, 0.2306], ["Si", 0.8333, 0.1667, 0.2306], ["C", 0.1667, 0.6667, 0.245], ["C", 0.3333, 0.0, 0.245], ["C", 0.1667, 0.1667, 0.245], ["C", 0.3333, 0.5, 0.245], ["C", 0.5, 0.8333, 0.245], ["C", 0.5, 0.3333, 0.245], ["C", 0.6667, 0.6667, 0.245], ["C", 0.8333, 0.0, 0.245], ["C", 0.6667, 0.1667, 0.245], ["C", 0.8333, 0.5, 0.245], ["C", 0.0, 0.8333, 0.245], ["C", 0.0, 0.3333, 0.245], ["H", 0.1667, 0.6667, 0.2695], ["H", 0.3333, 0.0, 0.2695], ["H", 0.1667, 0.1667, 0.2695], ["H", 0.3333, 0.5, 0.2695], ["H", 0.5, 0.8333, 0.2695], ["H", 0.5, 0.3333, 0.2695], ["H", 0.6667, 0.6667, 0.2695], ["H", 0.8333, 0.0, 0.2695], ["H", 0.6667, 0.1667, 0.2695], ["H", 0.8333, 0.5, 0.2695], ["H", 0.0, 0.8333, 0.2695], ["H", 0.0, 0.3333, 0.2695], ["O", 0.1798, 0.3393, 0.6655], ["N", 0.6678, 0.323, 0.6672], ["O", 0.3033, 0.4406, 0.7149], ["Al", 0.0083, 0.2361, 0.8125], ["O", 0.1473, 0.0349, 0.8493], ["Hf", 0.9644, 0.5592, 0.8235], ["O", 0.9596, 0.1658, 0.7725], ["O", 0.3179, 0.9325, 0.8636], ["Al", 0.2768, 0.0768, 0.8797], ["O", 0.7945, 0.9839, 0.7179], ["O", 0.4319, 0.2265, 0.8606], ["O", 0.9878, 0.3592, 0.9079], ["Al", 0.8503, 0.3436, 0.9372], ["O", 0.8223, 0.18, 0.9603], ["Al", 0.5032, 0.1756, 0.6907], ["O", 0.0118, 0.5089, 0.9611], ["Al", 0.6744, 0.0426, 0.9297], ["O", 0.1875, 0.1707, 0.9021], ["Hf", 0.6433, 0.6004, 0.8246], ["O", 0.8108, 0.3052, 0.7755], ["Hf", 0.7801, 0.8225, 0.752], ["O", 0.1391, 0.8006, 0.8132], ["O", 0.5358, 0.8997, 0.9035], ["O", 0.3121, 0.6422, 0.666], ["O", 0.1544, 0.8522, 0.666], ["O", 0.3389, 0.673, 0.9633], ["O", 0.1592, 0.3648, 0.8617], ["Al", 0.6086, 0.9016, 0.8144], ["O", 0.7827, 0.373, 0.8426], ["O", 0.4985, 0.4871, 0.6641], ["O", 0.9064, 0.8275, 0.8914], ["O", 0.491, 0.3354, 0.7094], ["O", 0.8115, 0.6693, 0.9602], ["O", 0.3833, 0.662, 0.8659], ["Hf", 0.4584, 0.529, 0.7508], ["Al", 0.313, 0.7131, 0.7454], ["Al", 0.508, 0.1792, 0.9401], ["O", 0.267, 0.8443, 0.7573], ["N", 0.5089, 0.5069, 0.9604], ["O", 0.6245, 0.7124, 0.9108], ["Al", 0.3726, 0.04, 0.7562], ["O", 0.4722, 0.8004, 0.7237], ["Hf", 0.2893, 0.5756, 0.8195], ["O", 0.6441, 0.6504, 0.7793], ["O", 0.6326, 0.0695, 0.8266], ["O", 0.5598, 0.1046, 0.7634], ["Al", 0.5649, 0.7725, 0.8777], ["Hf", 0.7593, 0.1223, 0.7501], ["O", 0.3583, 0.1838, 0.9632], ["Al", 0.8162, 0.6439, 0.8797], ["Hf", 0.6853, 0.5134, 0.6941], ["Hf", 0.1633, 0.2141, 0.7573], ["O", 0.973, 0.8352, 0.7299], ["N", 0.8658, 0.6756, 0.8385], ["Al", 0.8229, 0.3116, 0.6879], ["Al", 0.6676, 0.4899, 0.9419], ["O", 0.5265, 0.0272, 0.96], ["N", 0.6668, 0.7992, 0.8408], ["Al", 0.1812, 0.497, 0.6894], ["Hf", 0.9647, 0.4564, 0.7446], ["O", 0.0665, 0.4272, 0.8064], ["Al", 0.4858, 0.6499, 0.9408], ["Hf", 0.6334, 0.2241, 0.8037], ["O", 0.6317, 0.5168, 0.8687], ["Hf", 0.1904, 0.5304, 0.8879], ["Hf", 0.3195, 0.3248, 0.9338], ["Hf", 0.6358, 0.3342, 0.8783], ["N", 0.9452, 0.2844, 0.7177], ["O", 0.6525, 0.6489, 0.7229], ["O", 0.9981, 0.0105, 0.6667], ["O", 0.1667, 0.8214, 0.9638], ["O", 0.6892, 0.9293, 0.7757], ["O", 0.1689, 0.2314, 0.8048], ["O", 0.3311, 0.1763, 0.6657], ["O", 0.3711, 0.0493, 0.9131], ["O", 0.6557, 0.8316, 0.6634], ["Al", 0.9545, 0.1313, 0.6939], ["O", 0.1259, 0.6002, 0.8511], ["O", 0.1766, 0.32, 0.9633], ["O", 0.983, 0.9818, 0.9621], ["O", 0.115, 0.1438, 0.7128], ["O", 0.6807, 0.2058, 0.9126], ["O", 0.4917, 0.0061, 0.6645], ["O", 0.8264, 0.0304, 0.9131], ["O", 0.3763, 0.3326, 0.7686], ["O", 0.8238, 0.461, 0.7162], ["O", 0.5167, 0.3362, 0.9177], ["O", 0.2007, 0.0463, 0.7608], ["Hf", 0.1369, 0.9681, 0.699], ["O", 0.4092, 0.8086, 0.8145], ["Al", 0.3489, 0.3446, 0.6863], ["Hf", 0.5941, 0.9282, 0.6924], ["N", 0.6857, 0.3436, 0.9611], ["O", 0.2224, 0.717, 0.9118], ["O", 0.6559, 0.1406, 0.709], ["O", 0.0003, 0.4649, 0.6669], ["O", 0.3349, 0.5113, 0.9174], ["Hf", 0.939, 0.9145, 0.8379], ["Al", 0.1767, 0.6766, 0.9499], ["Al", 0.3219, 0.9097, 0.8244], ["O", 0.1575, 0.5902, 0.7227], ["O", 0.7964, 0.5123, 0.9085], ["O", 0.9607, 0.6019, 0.776], ["O", 0.3886, 0.0851, 0.8039], ["N", 0.922, 0.1014, 0.8439], ["N", 0.3341, 0.5923, 0.7724], ["Al", 0.3648, 0.89, 0.8986], ["O", 0.9251, 0.8781, 0.7901], ["O", 0.8196, 0.6553, 0.6643], ["Hf", 0.0095, 0.19, 0.8844], ["O", 0.4132, 0.4817, 0.8254], ["Hf", 0.0713, 0.8225, 0.7726], ["Hf", 0.8337, 0.8597, 0.9317], ["Hf", 0.3601, 0.2664, 0.8192], ["O", 0.5789, 0.3797, 0.8096], ["O", 0.6516, 0.8312, 0.9615], ["O", 0.3508, 0.0483, 0.7146], ["O", 0.8373, 0.1587, 0.6648]]}, "definitions": "The barrier for holes is the channel's valence edge less the insulator's, and that for electrons is the insulator's conduction edge less the channel's. By our own rule, the glass's valence edge passes over one filled level for every 20 anions, which in oxides usually puts it 0.2 to 0.7 eV under the highest, and with nitrogen can put it further. Its conduction edge passes over up to as many empty levels that are spread over fewer than ten atoms.", "run_times": ["r²SCAN and HSE06 on the channel's crystal (8 atoms): 8 s on 16 vCPUs (Intel Xeon).", "melt, quench and vibrations of the glass with PET-MAD, 6 runs (112 atoms): 1,191 to 1,265 s each on 4 vCPUs (Intel Xeon).", "r²SCAN relaxation of the glass in the DFT code, 6 runs (112 atoms): 150 to 450 s each on 16 vCPUs (AMD EPYC).", "levels of the glass in the DFT code, once with HSE06 and twice with dielectric-dependent PBE0, 6 runs (112 atoms): 351 to 1,227 s each on 16 vCPUs (AMD EPYC, Intel Xeon).", "melt and quench of the insulator on the channel with PET-MAD, 10 runs (286 atoms): 765 to 1,638 s each on 16 vCPUs (AMD EPYC, Intel Xeon).", "r²SCAN relaxation of the stack in the DFT code, 10 runs (382 atoms): 304 to 723 s each on 16 vCPUs (Intel Xeon)."]}